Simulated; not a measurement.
{"step": "CCHOH* → CCHO* + H*", "face": "Ir(111)", "about": "Part of a network of reactions for the thermal atomic layer deposition of Ir on itself. The slab was cut from the crystal at rev-vdW-DF2's lattice (a = 3.859 Å), and is 11.1 Å thick, with its lowest 67% of atoms held. In rev-vdW-DF2's tests of this slab with Cl, CO and an adatom, a finer k-mesh than the energies' moved an energy of adsorption by up to 0.02 eV (1.0%), a wider cell (where the site was the same) by 0.05 eV (2.3%), and more held layers by 0.06 eV (2.9%), where the percentages are of those energies' mean size.", "method": "Plane-wave PAW DFT in our DFT code. rev-vdW-DF2 made the structures and vibrations, from starts that learned potentials proposed, and r²SCAN+rVV10, optB88-vdW and RPBE are single points on those structures. optB88-vdW is close kin to rev-vdW-DF2, so their agreement shows little, and RPBE has no dispersion, so it binds large fragments too weakly. A star marks what is adsorbed. Each fragment is alone in its cell on a clean face, where a film that grows is crowded and rough. Energies are electronic, with no zero-point energy unless they say so. The slab is Ir96, with its lowest 64 atoms held, in a cell of 1.03 nm² by 27.5 Å, with a dipole correction. Its k-mesh is 2×2 shifted for structures and 3×3 shifted for energies, which are extrapolated from a Gaussian smearing of 0.2 eV. Each energy had a search for lower electronic states. rev-vdW-DF2's also tested for a magnet, and the other methods have spin only where it found one. Wavenumbers are with the slab held still, so by the reduced mass the stretch of a bond to one of its atoms is too low, by up to about half where that atom is much the lighter. Reactants and products are each at their lowest found, and apart, from runs that aren't among those timed here. Atoms count as bonded within 1.22 times the sum of their covalent radii plus 0.1 Å, and hollows of different stacking aren't told apart.", "search": "The learned potential PET-MAD began 18 scans and 40 guesses with the bonds half made, and refined the lowest, which it also tried at 24 other places. Another learned potential climbed from 32 copies of the lowest tops. DFT tried 3 of the lowest paths, and a lower one may exist. Moves between sites and conformers are taken to be faster than the step. One calculator jumped between all these structures, which is the likely cause of any warning on its trajectory's energy.", "known_errors": ["Against 15 barriers of small molecules on Ru, Rh, Ir and NiAl, derived from measurements (three are those of functionals that match molecular beams, one of them RPBE), the mean absolute error was 0.41 eV (46% of the mean size) in rev-vdW-DF2, 0.50 (55%) in r²SCAN+rVV10, 0.35 (39%) in optB88-vdW and 0.16 (18%) in RPBE. On average rev-vdW-DF2 put the 7 from the gas 0.56 eV (77%) too low, the 5 splittings on the surface 0.29 eV (31%) too low and the 3 recombinations 0.28 eV (22%) too high. In rev-vdW-DF2, 29 differences between them of over 0.2 eV (0.87 on average) were 58% off, and 86% had the right sign. So rev-vdW-DF2 missed our pass mark (0.2 eV and 25%, with differences under 50% off and 85% right in sign). RPBE met it. Trends between faces are barely tested. No measured case had a halogen, a precursor or a large ligand, or was on Mo or a silicide.", "A random 162 steps were searched again on PET-MAD alone, about three times as hard and from another seed. In rev-vdW-DF2 its top was over 0.1 eV lower (about 14% of a typical barrier) in 24, and that much higher in 11. Only 10 of the lower ones were converged saddles that lead to the products, and those were at most 0.5 eV lower.", "As a test of the program alone, VASP made r²SCAN+rVV10 single points on the same structures for 1099 steps of smaller fragments without spin. Its barriers differed from our DFT code's by a mean 0.004 eV (0.6% of their mean size), and by at most 0.03."], "outcome": "The top is a saddle that was converged on DFT's forces, with a negative curvature along its mode. DFT relaxations from its two sides gave the structures before and after it. Those could stop at 0.05 eV/Å, so either may be a shelf and no true minimum.", "top_above_the_reactants_eV": {"rev-vdW-DF2": 0.55, "r²SCAN+rVV10": 0.64, "optB88-vdW": 0.55, "RPBE": 0.53, "range": "0.11 eV, 19% of their mean size (0.09 eV without RPBE)"}, "reaction_energy_eV": {"rev-vdW-DF2": 0.27, "r²SCAN+rVV10": 0.29, "optB88-vdW": 0.21, "RPBE": 0.13, "range": "0.16 eV, 71% of their mean size (0.08 eV without RPBE)", "signs": "agree"}, "rates": {"about": "By transition-state theory, at kT/h over the highest in free energy of the top and the two sides, with no tunnelling, diffusion or count of equivalent paths. Where two fragments meet, a constant is per site, and is to be multiplied by both coverages. The adsorbate's atoms vibrate harmonically on a rigid slab, with imaginary modes and those under 50 cm⁻¹ raised to that, which understates the entropy of what is loosely bound.", "°C": [200, 300, 400], "forward": {"rev-vdW-DF2_zero_point_change_to_the_top_eV": -0.17, "rev-vdW-DF2_prefactor_over_the_top_at_300_°C_per_s": "9.2e+12", "log10_rate_constant_per_s": {"rev-vdW-DF2": [8.8, 9.6, 10.1], "r²SCAN+rVV10": [7.8, 8.8, 9.4], "optB88-vdW": [8.8, 9.6, 10.1], "RPBE": [9.0, 9.7, 10.3], "range": [1.2, 0.9, 0.9], "range_without_RPBE": [1.0, 0.8, 0.7]}}, "backward": {"rev-vdW-DF2_zero_point_change_to_the_top_eV": -0.01, "rev-vdW-DF2_prefactor_over_the_top_at_300_°C_per_s": "1.5e+12", "log10_rate_constant_per_s": {"rev-vdW-DF2": [9.3, 9.8, 10.1], "r²SCAN+rVV10": [8.6, 9.2, 9.6], "optB88-vdW": [8.6, 9.2, 9.7], "RPBE": [8.0, 8.7, 9.2], "range": [1.3, 1.1, 0.9], "range_without_RPBE": [0.7, 0.6, 0.5]}}}, "in_rev-vdW-DF2": {"apart": {"CCHOH*": "C to 3 Ir; C to 1 Ir", "CCHO*": "C to 3 Ir", "H*": "H to 1 Ir"}, "along_the_path": {"before": {"eV_against_the_top_on_the_structures_mesh": -0.4, "parting_O4–H5_Å": 0.99, "bonded": "C to 3 Ir"}, "top": {"eV_against_the_top_on_the_structures_mesh": 0.0, "parting_O4–H5_Å": 1.35, "bonded": "C to 3 Ir; H to 1 Ir"}, "after": {"eV_against_the_top_on_the_structures_mesh": -0.3, "parting_O4–H5_Å": 2.35, "bonded": "C to 3 Ir; H to 1 Ir"}}, "at_the_top": {"bonds_to_the_slab_Å": {"C1–Ir(s)": [2.01, 2.02, 2.05], "H5–Ir(s)": [1.84]}, "own_bonds_Å": {"C1–C2": 1.44, "C2–H3": 1.1, "C2–O4": 1.26}, "bader_charge_e": -0.17, "bader_charges_e": {"C1": -0.39, "C2": 0.84, "H3": 0.1, "O4": -1.0, "H5": 0.28}, "work_function_eV": {"clean": 5.75, "with_it": 5.42}, "d_band_centre_of_the_bonded_atoms_when_clean_eV": -2.13, "largest_move_of_a_slab_atom_Å": 0.15, "wavenumbers_cm-1": "1148i 50 165 263 363 445 493 761 820 926 1142 1256 1344 1510 3032", "structure_Å": "C1 0.00 0.00 1.28; C2 0.15 -0.10 2.71; H3 -0.59 0.32 3.41; O4 1.16 -0.70 3.15; H5 1.70 -1.00 1.95; Ir(s) -1.38 -0.84 0.07; Ir(s) 1.47 -0.85 0.13; Ir(s) 0.03 1.61 0.07"}}, "run_times": ["a search for a fragment's poses with the learned potential PET-MAD (101 atoms): 739 s on 16 vCPUs (AMD EPYC).", "a search for a step's saddles with the learned potential PET-MAD (101 atoms): 1,871 s on 16 vCPUs (AMD EPYC).", "rev-vdW-DF2 search for a saddle and its ends in our DFT code, with the learned potential PET-MAD choosing the steps (101 atoms): 1,583 s on 16 vCPUs (AMD EPYC).", "rev-vdW-DF2 relaxation of a slab in our DFT code (96 atoms): 58 s on 16 vCPUs (AMD EPYC).", "rev-vdW-DF2 single point on a slab in our DFT code, with a search for lower electronic states, 3 runs (96 to 101 atoms): 30 to 631 s each on 16 vCPUs (AMD EPYC).", "r²SCAN+rVV10 single point on a slab in our DFT code, with a search for lower electronic states, 2 runs (96 to 101 atoms): 206 to 351 s each on 16 vCPUs (AMD EPYC).", "optB88-vdW single point on a slab in our DFT code, with a search for lower electronic states, 2 runs (96 to 101 atoms): 52 to 111 s each on 16 vCPUs (AMD EPYC).", "RPBE single point on a slab in our DFT code, with a search for lower electronic states, 2 runs (96 to 101 atoms): 39 to 108 s each on 16 vCPUs (AMD EPYC).", "searches for saddles and their ends with a learned potential, and not DFT (101 atoms): 5 s on one shared H100.", "rev-vdW-DF2 force constants of an adsorbate by finite differences in our DFT code (101 atoms): 1,110 s on 16 vCPUs (AMD EPYC)."]}